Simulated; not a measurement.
{"formula": "Sr2MgPtO6", "space_group": "Fm-3m", "property": "plasma frequency and Fermi velocity", "method": {"name": "r²SCAN", "program": "The DFT code and BoltzTraP2 26.3.1", "known_error": "In our tests on 28 metals, its plasma frequencies missed the measured ones by 13% in the median and were mostly too high, most of all in the magnets Fe and FeSn, at 1.7 and 2.6 times the measured."}, "notes": ["BoltzTraP2 interpolated the bands from 1794 irreducible k-points. The sums over the Fermi surface are at 300 K, without spin–orbit coupling, averaged over magnetic domains. The plasma frequency is Drude's, unscreened. All electrons are taken to have one mean free path λ, which isn't calculated. Correlations that make electrons heavier are left out.", "These are the figures of the magnetic order that is given, and can change much with that order.", "The remaining notes are on the crystal's structure and ground state.", "Without a U, r²SCAN can turn an insulating oxide or halide with moments into a metal.", "The magnetic orders were compared without spin–orbit coupling, which is strong on Pt, and can change which is lowest.", "r²SCAN can give a metal moments that are too large, or that the real one lacks, and can choose the wrong order."], "caution": "The crystal's structure or ground state is in some doubt; see the notes after the results.", "values": {"plasma_frequency_eV": 1.97, "rms_fermi_velocity_1e5_m_per_s": 2.43, "resistivity_times_mean_free_path_1e-16_ohm_m2": 31.2}, "structure": {"cell": {"a": 7.891}, "sites": [["Sr", "8c", 0.25, 0.25, 0.25], ["Mg", "4a", 0, 0, 0], ["Pt", "4b", 0.5, 0.5, 0.5], ["O", "24e", 0.255, 0, 0]], "relaxed_in": "r²SCAN", "starting_structure": "a calculated one from the Open Quantum Materials Database"}, "ground_state": {"method": "r²SCAN", "program": "dft", "energy_above_hull_meV_per_atom": 1, "magnetic_order": "antiferromagnetic"}, "notes_on_the_results": {"notes": ["On their own k-mesh, these sums have 0.31 states per eV and atom at the Fermi level.", "The remaining notes are on the crystal's structure and ground state.", "Spin–orbit coupling takes the ground state's density of states at the Fermi level from 0.32 to 0.41 per eV per atom.", "By the formula's charges, its Pt has four 5d electrons, and in an octahedron spin–orbit coupling usually leaves such an ion with no moment (J = 0). So the real crystal may well have no moments on Pt, and no order of them. In our tests K₂OsBr₆ and Ba₂YIrO₆ kept their moments even with the coupling, though both are really non-magnetic (Warzanowski et al., doi:10.1103/PhysRevB.108.125120, 2023; and Hammerath et al., arXiv:1707.06027, 2017).", "Spin–orbit coupling takes the ground state's largest spin moment from 0.49 to 0.33 μB."]}, "run_times": {"this_property": ["r²SCAN single point with band energies, 12 runs (20 atoms, 512 k-points, spin-polarised): from 23 s (bands at 42 k-points) to 1.8 min (bands at 598 k-points) on 16 vCPUs (AMD EPYC), summing to 13 min.", "BoltzTraP2, band interpolation and Boltzmann transport, 5 runs (20 atoms, 12 bands): from 3 s (98 irreducible k-points) to 21 s (1,794 irreducible k-points) on 4 vCPUs (AMD EPYC), summing to 39 s.", "Together these used 3.5 vCPU-hours."]}}